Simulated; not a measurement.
{"formula": "WCrPt14", "space_group": "P4/mmm", "property": "Bader charges", "method": {"name": "r²SCAN, with Bader's analysis of the density", "program": "our DFT code", "known_error": "In our tests on over 100 crystals, our DFT code's and VASP's mean charges of an element differed by 0.01 e in the median, and by about 0.3 e at most, in perchlorates, where our DFT code's match a calculation with all the electrons."}, "notes": ["Sites are numbered by element in the order of the structure's list, and are given only where an element's atoms differ by 0.05 e or more.", "A Bader charge is not an oxidation state: in a salt it's usually smaller, and in an alloy it also counts how the atoms share the space.", "Our own script averages the atoms' charges, and gives any maximum of the density on a bond between two like atoms of a non-metal or metalloid to those atoms.", "Electrons between the atoms, as in an electride, count as an atom's unless the density has a maximum there.", "The values leave out spin–orbit coupling.", "The remaining notes are on the crystal's structure and ground state.", "r²SCAN puts the magnetic metals Cr, Fe and Co too low in energy beside many of their compounds, so one that has been made can seem unstable, most of all where that element is among its competing phases.", "r²SCAN can give a metal moments that are too large, or that the real one lacks, and can choose the wrong order."], "values": {"mean_charges_e": {"W": 1.48, "Cr": 1.22, "Pt": -0.19}, "charges_of_unlike_sites_e": {"Pt1": -0.05, "Pt2": -0.13, "Pt3": -0.05, "Pt4": -0.32, "Pt5": -0.22}, "mean_basin_volumes_Å3": {"W": 12.2, "Cr": 9.2, "Pt": 15.8}}, "structure": {"cell": {"a": 5.549, "c": 7.878}, "sites": [["W", "1a", 0, 0, 0], ["Cr", "1c", 0.5, 0.5, 0], ["Pt", "1b", 0, 0, 0.5], ["Pt", "1d", 0.5, 0.5, 0.5], ["Pt", "2e", 0, 0.5, 0.5], ["Pt", "2f", 0, 0.5, 0], ["Pt", "8r", 0.2494, 0.2494, 0.2408]], "relaxed_in": "r²SCAN", "starting_structure": "a calculated one from the Alexandria database"}, "ground_state": {"method": "r²SCAN", "program": "our DFT code", "energy_above_hull_meV_per_atom": 18, "magnetic_order": "antiferromagnetic"}, "run_times": {"this_property": ["Our DFT code, r²SCAN single point with Bader charges (32 atoms, 432 k-points, spin-polarised): 97 s on 16 vCPUs (AMD EPYC)."]}}